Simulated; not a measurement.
{"formula": "NiO", "space_group": "Fm-3m", "property": "the optical frequencies, with the atoms that move in each", "method": {"name": "lattice dynamics at Γ, starting from the crystal as relaxed in B3LYP", "program": "our DFT code", "run_in": "B3LYP", "as_run": ["Our DFT code calculated the vibrations at Γ by perturbation theory in B3LYP, for the relaxed crystal, in its magnetic order and averaged over that order's domains."], "in_general": "The harmonic frequencies at the zone centre of the primitive cell are calculated in the ground state's own method and magnetic order, for a metal or an insulator. They leave out the longitudinal shift, anharmonicity and the rest of the zone, so they can't show that a crystal is stable. Against 15 or more crystals' measurements, r²SCAN's and HSE06's highest frequency was typically 2 or 3% off, more if soft. Our DFT code gives the force constants, or VASP the forces on displaced atoms, from which our own scripts take them. The scripts impose the crystal's symmetry and the acoustic sum rule, and find the modes."}, "values": {"lowest_optical_vibration_at_Γ_in_cm⁻¹": 348, "highest_vibration_at_Γ_without_the_longitudinal_shift_in_cm⁻¹": 348}, "structure": {"cell": {"a": 4.22}, "sites": [["Ni", "4a", 0, 0, 0], ["O", "4b", 0.5, 0.5, 0.5]], "relaxed_in": "B3LYP", "starting_structure": "a measured one from the Crystallography Open Database"}, "notes_on_the_results": {"notes": ["Our DFT code calculated the vibrations at Γ by perturbation theory in B3LYP, for the relaxed crystal, in its magnetic order and averaged over that order's domains.", "Optical vibrations at Γ in cm⁻¹: 348 (×3). Its kinetic energy is 79% O and 21% Ni. In a polar crystal these are the transverse frequencies.", "Each element's frequency in cm⁻¹, if one of its atoms moved in every primitive cell, all in step, with the other atoms held, as a root mean square over sites and directions: Ni 161 and O 309. That leaves out the forces between an atom and its own copies, the nearest 3.0 Å away, so an atom that moved alone could be far faster. The root mean square of all the frequencies at Γ, with the three acoustic ones as zero, is 246 cm⁻¹."]}, "run_times": {"this_calculation": ["Our DFT code, B3LYP DFPT Γ-point phonons with their ground state (4 atoms, 392 k-points, spin-polarised): 4.2 min on 16 vCPUs (Intel Xeon)."]}}